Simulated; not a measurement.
{"formula": "Y2Si", "space_group": "Pnma", "property": "Bader charges", "method": {"name": "r²SCAN, with Bader's analysis of the density", "program": "our DFT code", "known_error": "In our tests on over 100 crystals, our DFT code's and VASP's mean charges of an element differed by 0.01 e in the median, and by about 0.3 e at most, in perchlorates, where our DFT code's match a calculation with all the electrons."}, "notes": ["Sites are numbered by element in the order of the structure's list, and are given only where an element's atoms differ by 0.05 e or more.", "A Bader charge is not an oxidation state: in a salt it's usually smaller, and in an alloy it also counts how the atoms share the space.", "Our own script averages the atoms' charges, and gives any maximum of the density on a bond between two like atoms of a non-metal or metalloid to those atoms.", "Electrons between the atoms, as in an electride, count as an atom's unless the density has a maximum there.", "The remaining notes are on the crystal's structure and ground state.", "r²SCAN can give a metal moments that are too large, or that the real one lacks, and can choose the wrong order."], "structure": {"cell": {"a": 7.74, "b": 4.377, "c": 9.049}, "sites": [["Y", "4c", 0.0322, 0.25, 0.1651], ["Y", "4c", 0.1405, 0.25, 0.5636], ["Si", "4c", 0.2498, 0.25, 0.8706]], "relaxed_in": "r²SCAN", "starting_structure": "a calculated one from the Open Quantum Materials Database"}, "values": {"mean_charges_e": {"Y": 1.28, "Si": -2.56}, "charges_of_unlike_sites_e": {"Y1": 1.38, "Y2": 1.19}, "mean_basin_volumes_Å3": {"Y": 19.6, "Si": 37.4}}, "ground_state": {"method": "r²SCAN", "program": "our DFT code", "energy_above_hull_meV_per_atom": 55, "magnetic_order": "ferromagnetic"}, "run_times": {"this_property": ["Our DFT code, r²SCAN single point with Bader charges (12 atoms, 320 k-points, spin-polarised): 75 s on 16 vCPUs (Intel Xeon)."]}}